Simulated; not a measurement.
{"formula": "CuCl", "space_group": "Pa-3", "property": "Seebeck coefficient against doping and temperature", "of": {"carriers": "electrons"}, "method": {"name": "Boltzmann equation at a constant relaxation time, on HSE06's bands with spin–orbit coupling, as our own script fitted them to its levels and r²SCAN's", "program": "The DFT code and BoltzTraP2 26.3.1", "known_error": "In our tests on 16 doped crystals with gaps under 1 eV in r²SCAN, it missed 66 measured coefficients by 20 μV/K in the median, and nine in ten by under 70."}, "notes": ["BoltzTraP2 interpolated the bands from 45 k-points that symmetry leaves distinct, and misses further points near the edges by about 2 meV.", "Each mass is that of one parabolic band with as many electrons and the same conductivity or Seebeck coefficient.", "While one sign of carrier conducts, the coefficient depends on how the relaxation time changes with energy, and not on its length. The second set of values has scattering in proportion to the density of states, which in doped crystals missed measurements by more, nearly always falling short, and sometimes had the wrong sign.", "The highest power factor is sought among the dopings of 10¹⁷ to 10²¹ per cm³ that give the coefficient the carriers' own sign, and leave the Fermi level within 0.5 eV of the gap.", "Doping only moves the Fermi level in the static crystal's bands, which is crude at 10²¹ per cm³. Phonon drag and polarons are left out, and whether the crystal can be so doped or so heated isn't calculated.", "The remaining notes are on the crystal's structure and ground state.", "Another structure of this formula, one from Alexandria in space group I4/m, lies 49 meV per atom below the crystal.", "A real form can lie above another if it is made at high pressure or temperature. DFT can also misrank two forms, as r²SCAN puts rutile above anatase, and hcp Co above bcc.", "r²SCAN binds monovalent Cu in halides too weakly against divalent Cu and the metal, by 0.3 to 0.5 eV for each Cu atom in our tests against measurement. So it makes the real CuCl, CuBr and CuI unstable, and halides with less Cu too stable.", "r²SCAN puts Cu's and Ag's filled d levels too high, so such a compound's gap is typically 1 to 2 eV too narrow, and can close."], "caution": "Some of these results are doubtful; see the notes after them.", "values": {"net_doping_per_cm3": [1e+18, 1e+19, 1e+20, 1e+21], "seebeck_coefficient_microvolt_per_K": {"300 K": [-338, -156, -43, null], "600 K": [-428, -236, -83, null], "900 K": [-482, -288, -118, null]}, "seebeck_coefficient_with_scattering_by_density_of_states_microvolt_per_K": {"300 K": [-288, -116, -24, null], "600 K": [-378, -189, -50, null], "900 K": [-430, -236, -75, null]}, "conductivity_over_relaxation_time_1e18_per_ohm_m_s": {"300 K": [0.092, 0.91, 8.2, null], "600 K": [0.089, 0.88, 8.1, null], "900 K": [0.085, 0.85, 7.9, null]}, "fermi_level_above_the_conduction_band_bottom_eV": {"300 K": [-0.03, 0.04, 0.25, null], "600 K": [-0.13, 0.0, 0.24, null], "900 K": [-0.24, -0.05, 0.22, null]}, "conductivity_mass_in_electron_masses": {"300 K": [0.31, 0.31, 0.34, null], "600 K": [0.32, 0.32, 0.35, null], "900 K": [0.33, 0.33, 0.36, null]}, "seebeck_mass_in_electron_masses": {"300 K": [0.3, 0.3, 0.31, null], "600 K": [0.3, 0.3, 0.31, null], "900 K": [0.31, 0.31, 0.32, null]}, "highest_power_factor_over_relaxation_time_1e10_W_per_m_K2_s": {"300 K": 2.2, "600 K": 6.2, "900 K": 11}, "doping_at_that_power_factor_per_cm3": {"300 K": 1e+19, "600 K": 4e+19, "900 K": 7e+19}, "seebeck_coefficient_at_that_power_factor_microvolt_per_K": {"300 K": -135, "600 K": -135, "900 K": -137}, "gap_of_these_bands_eV": 2.13}, "structure": {"cell": {"a": 6.513}, "sites": [["Cu", "8c", 0.1188, 0.1188, 0.1188], ["Cl", "8c", 0.3432, 0.3432, 0.3432]], "relaxed_in": "r²SCAN", "starting_structure": "a calculated one from the Materials Project"}, "ground_state": {"method": "r²SCAN", "program": "dft", "energy_above_hull_meV_per_atom": 77, "magnetic_order": "none"}, "notes_on_the_results": {"notes": ["The bands are r²SCAN's, corrected by a fit to HSE06's own levels at 34 k-points. Near the edges the fit misses a point that is left out of it by about 2 meV, on average.", "The bands have a gap of 2.13 eV, against a gap of 0.79 eV in r²SCAN with spin–orbit coupling.", "Within 0.3 eV of their bottom, the conduction bands have minima at Γ (one valley).", "A null Seebeck coefficient at one doping is where the Fermi level would lie over 0.5 eV beyond the gap, which wasn't calculated."]}, "run_times": {"this_property": ["r²SCAN+SOC single point with band energies, 5 runs (16 atoms, 5×5×5 k-mesh): from 17 s (bands at 8 k-points) to 31 s (bands at 15 k-points) on 16 vCPUs, summing to 2.0 min.", "Gaussian-process model of a hybrid's correction to the bands, 3 runs: 1 to 2 s each on 4 vCPUs (AMD EPYC), summing to 5 s.", "HSE06+SOC single point with band energies, 5 runs (16 atoms, 3×3×3 k-mesh, bands at 6 k-points, light settings): 1.8 to 2.4 min each on 32 vCPUs (Intel Xeon), summing to 11 min.", "BoltzTraP2, band interpolation and Boltzmann transport (16 atoms, 18 bands, 45 irreducible k-points): 6 s on 4 vCPUs (AMD EPYC).", "BoltzTraP2, band interpolation and search for valleys (16 atoms, 18 bands, 45 irreducible k-points): 2 s on 4 vCPUs (AMD EPYC).", "Together these used 6.2 vCPU-hours."]}}